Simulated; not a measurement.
{"step": "CHCHCHC* → CCHCHC* + H*", "face": "Ru(10-11)", "about": "Part of a network of reactions for the thermal atomic layer deposition of Ru on itself. The slab was cut from the crystal at rev-vdW-DF2's lattice (a = 2.711, c = 4.276 Å), and is 6.5 Å thick, with its lowest 50% of atoms held. In rev-vdW-DF2 its surface energy is 10% above that of the lowest face that was tried, (0001). In rev-vdW-DF2's tests of this slab with Cl, CO and an adatom, a finer k-mesh than the energies' moved an energy of adsorption by up to 0.02 eV (1.0%), a wider cell (where the site was the same) by 0.008 eV (0.4%), and more held layers by 0.09 eV (4.8%), where the percentages are of those energies' mean size.", "method": "Plane-wave PAW DFT in our DFT code. rev-vdW-DF2 made the structures and vibrations, from starts that learned potentials proposed, and r²SCAN+rVV10, optB88-vdW and RPBE are single points on those structures. optB88-vdW is close kin to rev-vdW-DF2, so their agreement shows little, and RPBE has no dispersion, so it binds large fragments too weakly. A star marks what is adsorbed. Each fragment is alone in its cell on a clean face, where a film that grows is crowded and rough. Energies are electronic, with no zero-point energy unless they say so. The slab is Ru56, with its lowest 28 atoms held, in a cell of 0.93 nm² by 22.5 Å, with a dipole correction. Its k-mesh is 2×2 shifted for structures and 3×3 for energies, which are extrapolated from a Gaussian smearing of 0.2 eV. Each energy had a search for lower electronic states. rev-vdW-DF2's also tested for a magnet, and the other methods have spin only where it found one. Wavenumbers are with the slab held still, so by the reduced mass the stretch of a bond to one of its atoms is too low, by up to about half where that atom is much the lighter. Reactants and products are each at their lowest found, and apart, from runs that aren't among those timed here. Atoms count as bonded within 1.22 times the sum of their covalent radii plus 0.1 Å, and hollows of different stacking aren't told apart.", "search": "The learned potential PET-MAD began 18 scans and 40 guesses with the bonds half made, and refined the lowest, which it also tried at 24 other places. Another learned potential climbed from 32 copies of the lowest tops. DFT tried 3 of the lowest paths, and a lower one may exist. Moves between sites and conformers are taken to be faster than the step. One calculator jumped between all these structures, which is the likely cause of any warning on its trajectory's energy.", "known_errors": ["Against 15 barriers of small molecules on Ru, Rh, Ir and NiAl, derived from measurements (three are those of functionals that match molecular beams, one of them RPBE), the mean absolute error was 0.41 eV (46% of the mean size) in rev-vdW-DF2, 0.50 (55%) in r²SCAN+rVV10, 0.35 (39%) in optB88-vdW and 0.16 (18%) in RPBE. On average rev-vdW-DF2 put the 7 from the gas 0.56 eV (77%) too low, the 5 splittings on the surface 0.29 eV (31%) too low and the 3 recombinations 0.28 eV (22%) too high. In rev-vdW-DF2, 29 differences between them of over 0.2 eV (0.87 on average) were 58% off, and 86% had the right sign. So rev-vdW-DF2 missed our pass mark (0.2 eV and 25%, with differences under 50% off and 85% right in sign). RPBE met it. Trends between faces are barely tested. No measured case had a halogen, a precursor or a large ligand, or was on Mo or a silicide.", "A random 162 steps were searched again on PET-MAD alone, about three times as hard and from another seed. In rev-vdW-DF2 its top was over 0.1 eV lower (about 14% of a typical barrier) in 24, and that much higher in 11. Only 10 of the lower ones were converged saddles that lead to the products, and those were at most 0.5 eV lower.", "As a test of the program alone, VASP made r²SCAN+rVV10 single points on the same structures for 1099 steps of smaller fragments without spin. Its barriers differed from our DFT code's by a mean 0.004 eV (0.6% of their mean size), and by at most 0.03."], "outcome": "The top is a saddle that was converged on DFT's forces, with a negative curvature along its mode. DFT relaxations from its two sides gave the structures before and after it. Those could stop at 0.05 eV/Å, so either may be a shelf and no true minimum.", "top_above_the_reactants_eV": {"rev-vdW-DF2": 0.45, "r²SCAN+rVV10": 0.48, "optB88-vdW": 0.47, "RPBE": 0.45, "range": "0.03 eV, 6% of their mean size (0.03 eV without RPBE)"}, "reaction_energy_eV": {"rev-vdW-DF2": -0.44, "r²SCAN+rVV10": -0.53, "optB88-vdW": -0.38, "RPBE": -0.38, "range": "0.15 eV, 35% of their mean size (0.15 eV without RPBE)", "signs": "agree"}, "rates": {"about": "By transition-state theory, at kT/h over the highest in free energy of the top and the two sides, with no tunnelling, diffusion or count of equivalent paths. Where two fragments meet, a constant is per site, and is to be multiplied by both coverages. The adsorbate's atoms vibrate harmonically on a rigid slab, with imaginary modes and those under 50 cm⁻¹ raised to that, which understates the entropy of what is loosely bound.", "°C": [200, 300, 400], "forward": {"rev-vdW-DF2_zero_point_change_to_the_top_eV": -0.13, "rev-vdW-DF2_prefactor_over_the_top_at_300_°C_per_s": "1.3e+13", "log10_rate_constant_per_s": {"rev-vdW-DF2": [9.6, 10.3, 10.8], "r²SCAN+rVV10": [9.3, 10.1, 10.6], "optB88-vdW": [9.4, 10.1, 10.6], "RPBE": [9.7, 10.3, 10.8], "range": [0.4, 0.2, 0.2], "range_without_RPBE": [0.3, 0.2, 0.2]}}, "backward": {"rev-vdW-DF2_zero_point_change_to_the_top_eV": -0.04, "rev-vdW-DF2_prefactor_over_the_top_at_300_°C_per_s": "1.5e+13", "log10_rate_constant_per_s": {"rev-vdW-DF2": [4.0, 5.7, 6.8], "r²SCAN+rVV10": [2.8, 4.7, 6.0], "optB88-vdW": [4.5, 6.1, 7.2], "RPBE": [4.7, 6.2, 7.3], "range": [1.9, 1.5, 1.3], "range_without_RPBE": [1.7, 1.4, 1.2]}}}, "in_rev-vdW-DF2": {"apart": {"CHCHCHC*": "C to 4 Ru; C to 1 Ru (×2); C to 3 Ru", "CCHCHC*": "C to 4 Ru (×2); C to 1 Ru (×2)", "H*": "H to 3 Ru"}, "along_the_path": {"before": {"eV_against_the_top_on_the_structures_mesh": -0.45, "parting_C6–H7_Å": 1.14, "bonded": "C to 4 Ru; C to 1 Ru (×2); C to 3 Ru"}, "top": {"eV_against_the_top_on_the_structures_mesh": 0.0, "parting_C6–H7_Å": 1.65, "bonded": "C to 4 Ru; C to 1 Ru (×2); C to 3 Ru; H to 1 Ru"}, "after": {"eV_against_the_top_on_the_structures_mesh": -0.62, "parting_C6–H7_Å": 2.89, "bonded": "C to 4 Ru; C to 1 Ru (×2); C to 3 Ru; H to 2 Ru"}}, "at_the_top": {"bonds_to_the_slab_Å": {"C1–Ru(s)": [2.1, 2.17, 2.17, 2.19], "C2–Ru(s)": [2.29], "C4–Ru(s)": [2.36], "C6–Ru(s)": [2.0, 2.01, 2.11], "H7–Ru(s)": [1.68]}, "own_bonds_Å": {"C1–C2": 1.45, "C2–H3": 1.1, "C2–C4": 1.47, "C4–H5": 1.1, "C4–C6": 1.42}, "bader_charge_e": -1.07, "bader_charges_e": {"C1": -0.56, "C2": -0.07, "H3": 0.06, "C4": -0.06, "H5": 0.06, "C6": -0.44, "H7": -0.05}, "work_function_eV": {"clean": 5.2, "with_it": 4.79}, "d_band_centre_of_the_bonded_atoms_when_clean_eV": -1.38, "largest_move_of_a_slab_atom_Å": 0.17, "wavenumbers_cm-1": "819i 210 245 259 319 351 412 453 499 552 716 753 828 957 1093 1173 1257 1346 1777 3029 3042", "structure_Å": "C1 0.00 0.00 0.88; C2 0.95 -0.47 1.87; H3 0.68 -1.24 2.60; C4 2.19 0.28 2.09; H5 2.81 0.06 2.96; C6 2.39 1.40 1.24; H7 3.24 2.69 1.83; Ru(s) 1.17 1.39 -0.34; Ru(s) 1.16 -1.37 -0.22; Ru(s) -1.47 1.37 0.05; Ru(s) -1.49 -1.34 0.04; Ru(s) 3.43 -0.04 0.10; Ru(s) 3.41 2.75 0.16"}}, "run_times": ["a search for a fragment's poses with the learned potential PET-MAD (63 atoms): 376 s on 16 vCPUs (AMD EPYC).", "a search for a step's saddles with the learned potential PET-MAD (63 atoms): 508 s on 16 vCPUs (AMD EPYC).", "rev-vdW-DF2 search for a saddle and its ends in our DFT code, with the learned potential PET-MAD choosing the steps, 2 runs (63 atoms): 376 to 708 s each on 16 vCPUs (AMD EPYC, Intel Xeon).", "rev-vdW-DF2 relaxation of a slab in our DFT code (56 atoms): 27 s on 16 vCPUs (AMD EPYC).", "rev-vdW-DF2 single point on a slab in our DFT code, with a search for lower electronic states, 3 runs (56 to 63 atoms): 19 to 230 s each on 16 vCPUs (AMD EPYC).", "r²SCAN+rVV10 single point on a slab in our DFT code, with a search for lower electronic states, 2 runs (56 to 63 atoms): 134 to 202 s each on 16 vCPUs (AMD EPYC, Intel Xeon).", "optB88-vdW single point on a slab in our DFT code, with a search for lower electronic states, 2 runs (56 to 63 atoms): 45 to 50 s each on 16 vCPUs (AMD EPYC).", "RPBE single point on a slab in our DFT code, with a search for lower electronic states, 2 runs (56 to 63 atoms): 62 to 65 s each on 16 vCPUs (AMD EPYC, Intel Xeon).", "searches for saddles and their ends with a learned potential, and not DFT (63 atoms): 18 s on one shared H100.", "rev-vdW-DF2 force constants of an adsorbate by finite differences in our DFT code, 2 runs (63 atoms): 240 to 305 s each on 16 vCPUs (AMD EPYC)."]}